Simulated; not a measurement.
{"material": "amorphous SiO₂/largely crystalline HfO₂ with an oxide layer of 75% Ta and 25% Li", "family": "dipole layers between amorphous silica and largely crystalline hafnia", "design": {"dopant": "Li", "codopant": "Ta", "share": 75}, "added_cations_1e14_per_cm2": {"Li": 1.81, "Ta": 5.44}, "method": "Learned potentials made this structure. NEP89 quenched the two films, and PET-MAD relaxed them, and then, with every mass set to 25 u, melted the middle of the stack at 5000 K, held it at 3200 K for 4.5 ps, cooled it to 1400 K in 9 ps and then to 100 K, and relaxed it. r²SCAN at 500 eV (PAW, Γ point, dipole correction) then relaxed it for up to 12 steps, towards 0.12 eV/Å. Atoms tagged 0 stayed where the potentials put them, and those tagged 2 moved as one body. The undoped stacks' and crystalline oxides' values were calculated beforehand in the DFT code, with the same PAW files. A threshold shift is the vacuum step of a blank, which is the same stack with a layer of HfO₂, less this stack's.", "check_against_measurements": "This method missed its check: for six elements, differences between mean shifts were 0.32 V off, where 0.25 was allowed and predicting no change gives 0.44. That supports a large change's direction, and not its size. The other quantities are unchecked. No measured shift was compared for Li.", "limits": "There is no silicon channel, gate metal or fixed charge, and the layer was put at the interface by hand. The potentials have no explicit long-range electrostatics. PET-MAD's energies favour large dipoles more than r²SCAN's do, so it probably exaggerates differences between layers. The slab's free faces can set its gap. The melt's height is fixed by an assumed volume for each oxide, which the added thickness mostly repeats.", "note": "This is one small glass. Its step scatters from glass to glass by 0.6 to 1.2 V, depending on the layer, so only the mean of many is a prediction. A state's shares are as the DFT code divides it among the atoms, and another division would give other shares.", "zero_of_the_shifts": "The blank only adds HfO₂ to HfO₂, which should shift nothing, yet its vacuum step lies 0.26 ± 0.05 V from that of the stack with no layer, for an unknown cause. So the zero of these shifts is unsure by about that much, and those from the blank were mostly more negative than the measured ones.", "threshold_shift_of_all_cells_V": {"mean": -0.517, "standard_error": 0.08, "cells": 126, "mean_from_the_stack_with_no_layer": -0.257}, "r2SCAN": {"vacuum_step_hafnia_less_silica_eV": -0.102, "slab_gap_eV": 3.527, "highest_filled_state_shares": {"Si": 0.0, "O": 0.95, "Hf": 0.05, "Li": 0.0, "Ta": 0.0}, "lowest_empty_state_shares": {"Si": 0.01, "O": 0.38, "Hf": 0.09, "Li": 0.0, "Ta": 0.52}, "threshold_shift_V": -0.859, "largest_force_left_eV_per_angstrom": 0.244, "dopants": {"Li": {"effective_coordination_number": 3.61, "oxygen_bond_angstrom": 1.966, "share_of_its_oxygens_on_Si": 0.29, "share_of_its_oxygens_on_Hf": 0.86}, "Ta": {"effective_coordination_number": 4.77, "oxygen_bond_angstrom": 1.915, "share_of_its_oxygens_on_Si": 0.29, "share_of_its_oxygens_on_Hf": 0.58}}, "Si_O_Si_bridges": 41, "oxygens_on_one_Si": 13, "O_O_bonds": 0}, "structure_from_the_learned_potentials": {"cell_angstrom": [10.5, 10.5, 29.0], "elements": "Si O Si O O Si Si O Si O O O O Si O Si O O O O Si O Si O O Si Si Si O O O O Si O O Si O O O Si O O O Si O Si O O O O O O O Si Si O O O O O O O Si Si Si O Si O O Si O O Hf Hf Hf Hf Hf O O O Hf Hf O Hf Hf O O O O O O Hf O O O O O O Hf Hf O Hf O O O O O O Hf O O O Hf O Hf O Hf Hf O O O O O Hf O Hf O O O O O Hf Hf O Hf Hf O O O O O O O O O Li O O O Ta Ta O Li Ta O Ta O Ta O O Ta O O O O O O O", "tags": "111100101001000000000101111000010101001010100010101100110001111111110011222122222111221121121212111112121112121222121121221212121221122121112122111111111111111111111111", "positions_angstrom": [[7.233, 4.792, 9.11], [4.482, 5.19, 11.608], [3.044, 1.073, 10.703], [0.711, 8.266, 15.224], [0.617, 8.298, 5.774], [5.634, 7.336, 8.454], [2.88, 5.184, 11.359], [6.863, 6.361, 8.904], [9.038, 10.397, 14.13], [8.092, 10.269, 7.85], [0.619, 5.64, 5.91], [4.917, 7.94, 9.806], [3.835, 1.949, 5.284], [0.667, 4.243, 6.74], [4.625, 6.351, 7.628], [8.202, 0.136, 6.256], [4.425, 3.103, 7.525], [7.179, 9.641, 5.444], [0.771, 4.534, 8.338], [8.822, 2.155, 8.484], [4.677, 1.736, 8.363], [6.132, 3.974, 10.007], [8.435, 2.931, 7.117], [2.333, 8.603, 9.922], [5.276, 3.001, 12.563], [3.904, 8.797, 13.835], [5.784, 4.215, 11.59], [1.352, 7.004, 6.37], [7.817, 1.752, 6.133], [5.42, 7.312, 5.282], [9.778, 3.491, 6.418], [10.332, 9.233, 10.486], [3.579, 0.453, 5.926], [8.18, 1.254, 13.968], [2.006, 3.444, 6.307], [3.811, 8.745, 10.676], [9.753, 10.49, 5.775], [1.272, 7.04, 8.003], [3.736, 8.345, 12.267], [5.799, 8.831, 5.848], [4.107, 10.321, 10.723], [2.869, 7.014, 5.821], [1.982, 3.854, 11.215], [7.788, 0.97, 8.899], [6.238, 1.427, 8.687], [0.658, 9.84, 6.272], [8.589, 4.792, 10.006], [2.009, 0.063, 5.717], [0.234, 6.553, 10.208], [0.725, 9.852, 7.881], [8.214, 0.439, 10.372], [9.072, 9.742, 12.611], [3.978, 0.544, 7.505], [3.627, 3.347, 6.129], [10.212, 7.574, 11.312], [1.703, 0.608, 9.845], [5.976, 8.555, 7.441], [4.214, 4.76, 5.53], [7.401, 4.099, 7.64], [2.257, 5.941, 12.649], [0.495, 7.824, 12.67], [3.87, 2.078, 9.739], [8.694, 5.096, 11.613], [1.251, 5.894, 9.125], [9.483, 0.132, 11.32], [3.233, 7.513, 14.727], [1.213, 9.661, 9.411], [7.168, 4.857, 12.202], [4.566, 9.791, 5.366], [4.319, 6.324, 6.026], [10.321, 1.39, 11.765], [2.672, 5.843, 9.883], [6.83, 4.322, 22.186], [9.417, 2.568, 23.285], [4.167, 9.571, 23.277], [1.026, 2.881, 12.591], [9.42, 9.568, 23.282], [8.27, 0.822, 23.71], [5.421, 6.069, 21.701], [2.699, 6.07, 21.897], [1.583, 4.321, 22.188], [5.628, 5.971, 19.577], [6.77, 4.348, 20.062], [2.495, 4.469, 18.48], [9.416, 6.067, 23.284], [5.461, 4.324, 23.661], [9.286, 4.738, 18.8], [8.178, 4.368, 16.579], [0.211, 7.823, 23.651], [6.468, 7.777, 20.087], [2.532, 3.375, 13.95], [1.584, 7.822, 22.181], [0.798, 3.26, 17.681], [8.269, 4.321, 23.712], [10.01, 3.238, 15.153], [0.21, 4.317, 23.658], [2.238, 0.69, 16.883], [1.474, 7.861, 19.987], [10.241, 4.655, 16.778], [4.224, 1.32, 17.529], [1.212, 4.348, 20.086], [6.832, 7.816, 22.182], [4.492, 2.104, 15.628], [2.696, 2.573, 21.901], [3.788, 10.363, 19.135], [5.275, 9.98, 17.103], [0.881, 5.96, 17.9], [0.172, 2.563, 21.702], [7.544, 3.273, 18.456], [7.951, 6.067, 21.89], [5.793, 2.307, 18.353], [5.418, 2.579, 21.701], [6.834, 0.821, 22.183], [2.696, 9.572, 21.889], [6.585, 8.881, 15.98], [5.46, 0.823, 23.65], [8.767, 9.614, 19.165], [1.806, 9.618, 19.07], [8.27, 7.814, 23.71], [7.454, 8.984, 17.835], [7.946, 2.573, 21.896], [3.02, 7.825, 23.708], [1.312, 0.879, 20.028], [4.167, 2.573, 23.287], [4.396, 7.566, 18.629], [1.581, 0.821, 22.183], [5.372, 9.151, 14.306], [3.02, 0.82, 23.708], [0.607, 5.605, 15.095], [0.169, 9.572, 21.697], [5.461, 7.822, 23.654], [5.624, 9.445, 19.247], [0.266, 2.517, 19.546], [3.02, 4.324, 23.718], [4.169, 6.072, 23.286], [10.39, 6.275, 19.628], [5.419, 9.567, 21.694], [8.278, 9.278, 14.966], [7.031, 0.165, 19.884], [8.928, 2.026, 19.266], [0.176, 6.066, 21.704], [7.561, 6.721, 15.181], [0.21, 0.816, 23.656], [7.943, 9.568, 21.9], [10.494, 9.903, 18.19], [8.445, 7.606, 13.787], [3.189, 2.657, 18.575], [5.418, 7.23, 16.203], [9.179, 7.789, 19.668], [3.665, 7.335, 16.933], [6.476, 5.385, 15.827], [3.201, 5.592, 16.921], [4.709, 3.016, 19.924], [1.425, 6.88, 14.111], [3.962, 4.967, 19.674], [4.363, 3.326, 14.259], [9.873, 4.272, 12.318], [8.247, 2.655, 15.259], [8.837, 6.81, 11.804], [6.689, 3.677, 14.778], [1.485, 9.992, 15.684], [2.801, 9.942, 14.337], [6.153, 5.229, 17.69], [2.509, 1.5, 12.128], [2.321, 8.699, 17.143], [7.965, 1.789, 16.814], [4.749, 5.053, 14.871], [10.486, 0.304, 14.786]]}, "structure_after_r2SCAN": {"cell_angstrom": [10.5, 10.5, 29.0], "elements": "Si O Si O O Si Si O Si O O O O Si O Si O O O O Si O Si O O Si Si Si O O O O Si O O Si O O O Si O O O Si O Si O O O O O O O Si Si O O O O O O O Si Si Si O Si O O Si O O Hf Hf Hf Hf Hf O O O Hf Hf O Hf Hf O O O O O O Hf O O O O O O Hf Hf O Hf O O O O O O Hf O O O Hf O Hf O Hf Hf O O O O O Hf O Hf O O O O O Hf Hf O Hf Hf O O O O O O O O O Li O O O Ta Ta O Li Ta O Ta O Ta O O Ta O O O O O O O", "tags": "111100101001000000000101111000010101001010100010101100110001111111110011222122222111221121121212111112121112121222121121221212121221122121112122111111111111111111111111", "positions_angstrom": [[7.217, 4.791, 9.086], [4.426, 5.012, 11.583], [3.071, 1.028, 10.745], [0.622, 7.857, 15.27], [0.617, 8.298, 5.774], [5.634, 7.336, 8.454], [2.834, 5.015, 11.27], [6.863, 6.361, 8.904], [9.011, 10.084, 13.94], [8.092, 10.269, 7.85], [0.619, 5.64, 5.91], [4.938, 7.921, 9.805], [3.835, 1.949, 5.284], [0.667, 4.243, 6.74], [4.625, 6.351, 7.628], [8.202, 0.136, 6.256], [4.425, 3.103, 7.525], [7.179, 9.641, 5.444], [0.771, 4.534, 8.338], [8.822, 2.155, 8.484], [4.677, 1.736, 8.363], [6.095, 3.946, 9.903], [8.435, 2.931, 7.117], [2.364, 8.56, 9.862], [5.309, 2.767, 12.322], [3.776, 8.554, 13.816], [5.753, 4.092, 11.491], [1.352, 7.004, 6.37], [7.817, 1.752, 6.133], [5.42, 7.312, 5.282], [9.778, 3.491, 6.418], [10.36, 9.18, 10.386], [3.579, 0.453, 5.926], [8.159, 0.932, 13.677], [2.006, 3.444, 6.307], [3.805, 8.69, 10.674], [9.753, 10.49, 5.775], [1.272, 7.04, 8.003], [3.682, 8.2, 12.216], [5.799, 8.831, 5.848], [4.117, 10.261, 10.747], [2.869, 7.014, 5.821], [1.907, 3.714, 11.183], [7.788, 0.97, 8.899], [6.238, 1.427, 8.687], [0.658, 9.84, 6.272], [8.584, 4.745, 9.944], [2.009, 0.063, 5.717], [0.254, 6.513, 10.202], [0.725, 9.852, 7.881], [8.217, 0.416, 10.351], [9.079, 9.482, 12.398], [3.978, 0.544, 7.505], [3.627, 3.347, 6.129], [10.195, 7.54, 11.283], [1.731, 0.564, 9.881], [5.976, 8.555, 7.441], [4.214, 4.76, 5.53], [7.401, 4.099, 7.64], [2.2, 5.854, 12.479], [0.503, 7.766, 12.624], [3.877, 2.026, 9.746], [8.657, 5.028, 11.549], [1.262, 5.879, 9.113], [9.505, 0.028, 11.237], [3.246, 7.133, 14.621], [1.249, 9.632, 9.393], [7.11, 4.799, 12.096], [4.566, 9.791, 5.366], [4.319, 6.324, 6.026], [10.356, 1.232, 11.776], [2.699, 5.723, 9.807], [6.993, 3.789, 21.853], [9.58, 2.036, 22.951], [4.33, 9.038, 22.944], [0.952, 2.769, 12.657], [9.582, 9.036, 22.949], [8.433, 0.289, 23.377], [5.584, 5.537, 21.368], [2.862, 5.538, 21.564], [1.746, 3.789, 21.855], [5.803, 5.451, 19.252], [6.955, 3.83, 19.741], [2.699, 3.899, 18.215], [9.579, 5.535, 22.95], [5.624, 3.792, 23.328], [9.447, 4.291, 18.39], [8.507, 4.183, 15.982], [0.373, 7.291, 23.317], [6.677, 7.236, 19.744], [2.556, 3.289, 13.921], [1.746, 7.289, 21.847], [0.983, 2.758, 17.342], [8.432, 3.789, 23.379], [10.331, 2.795, 14.564], [0.373, 3.784, 23.325], [2.419, 0.173, 16.829], [1.648, 7.326, 19.678], [10.49, 4.239, 16.483], [4.382, 0.823, 17.221], [1.351, 3.836, 19.753], [6.995, 7.284, 21.849], [4.524, 1.733, 15.38], [2.859, 2.041, 21.567], [3.963, 9.855, 18.986], [5.404, 9.518, 16.953], [1.092, 5.505, 17.604], [0.335, 2.031, 21.369], [7.706, 2.82, 18.114], [8.114, 5.535, 21.557], [6.002, 1.822, 18.0], [5.58, 2.047, 21.368], [6.996, 0.289, 21.849], [2.859, 9.04, 21.556], [6.61, 8.41, 15.727], [5.622, 0.29, 23.316], [8.941, 9.205, 18.769], [2.09, 9.12, 18.842], [8.433, 7.282, 23.377], [7.641, 8.539, 17.504], [8.109, 2.041, 21.562], [3.183, 7.292, 23.374], [1.389, 0.33, 19.686], [4.33, 2.04, 22.954], [4.489, 7.034, 18.423], [1.744, 0.288, 21.85], [5.268, 8.876, 14.252], [3.183, 0.287, 23.375], [0.626, 5.266, 14.798], [0.332, 9.04, 21.364], [5.624, 7.289, 23.32], [5.781, 8.926, 19.029], [0.424, 2.002, 19.209], [3.182, 3.792, 23.384], [4.331, 5.539, 22.953], [10.562, 5.823, 19.311], [5.582, 9.034, 21.361], [8.196, 8.95, 14.672], [7.215, -0.338, 19.57], [9.091, 1.51, 18.911], [0.339, 5.534, 21.37], [7.515, 6.474, 14.785], [0.373, 0.284, 23.323], [8.106, 9.036, 21.567], [10.687, 9.468, 17.64], [8.149, 7.468, 13.379], [3.377, 2.102, 18.373], [5.496, 6.745, 16.052], [9.418, 7.398, 19.268], [3.724, 6.786, 16.725], [6.652, 5.006, 15.485], [3.376, 5.004, 16.65], [4.924, 2.494, 19.605], [1.39, 6.681, 13.99], [4.169, 4.41, 19.376], [4.357, 2.978, 14.02], [9.787, 4.18, 12.27], [8.485, 2.413, 14.829], [8.814, 6.737, 11.711], [6.844, 3.305, 14.456], [1.238, 9.594, 15.829], [2.583, 9.519, 14.353], [6.451, 4.698, 17.368], [2.591, 1.428, 12.202], [2.449, 8.192, 16.998], [8.291, 1.599, 16.424], [4.91, 4.662, 14.603], [10.392, -0.062, 14.71]]}, "run_times": ["melt and quench of 2 cells with the learned potential PET-MAD, 64 runs (168 atoms): 2,199 to 11,601 s each on 4 vCPUs (AMD EPYC, Intel Xeon).", "r²SCAN relaxation, 127 runs (168 atoms): 124 to 690 s each on 16 vCPUs (AMD EPYC, Intel Xeon).", "HSE06 single point, 4 runs (168 atoms): 436 to 1,161 s each on 16 vCPUs (AMD EPYC, Intel Xeon)."]}